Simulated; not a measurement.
{"reaction": "[Ge(OH)₅]⁻ + C₂H₆O₂ ⇌ [Ge(C₂H₄O₂)(OH)₃]⁻ + 2 H₂O", "what": "Exchange of hydroxide, oxide or water for C₂H₆O₂, to give Ge(IV) with 1 × ethylene glycol, at a net charge of −1", "ligand": {"name": "ethylene glycol", "as_a_neutral_molecule": "C₂H₆O₂", "SMILES_without_its_movable_protons,_and_with_its_donors_numbered": "[O-:1]CC[O-:2]"}, "about": "An equilibrium in water at 25 °C and infinite dilution, of the sort that decides what wet etches, cleans and polishes dissolve and keep in solution. A complex here has one central atom, and is given in its lowest form found, with whatever number of bound waters that has. Ions and ligands are crossed to fill series, so many of these species would really precipitate, polymerise or react further, or form too slowly to be seen, and none of that is considered.", "series": ["Exchange of hydroxide, oxide or water for C₂H₆O₂, to give M(IV) with 1 × ethylene glycol, at a net charge of −1", "Exchange of hydroxide, oxide or water for L, with a charge of 0, to give Ge(IV) with 1 × L, at a net charge of −1", "Exchange of hydroxide, oxide or water for C₂H₆O₂, to give Ge(IV) with n × ethylene glycol, at a net charge of −1", "Exchange of hydroxide, oxide or water for C₂H₆O₂, to give Ge(IV) with 1 × ethylene glycol, at a net charge of q"], "method": {"solvent": "There are two models of the water, both inside a continuum. The fuller one gives each solute 12 explicit outer waters, beyond any that are bound to its centre. The other has no outer waters. The continuum has no hydrogen bonds, and hydrates small or highly charged ions too weakly, so without outer waters a reaction that neutralises charge is often too favourable by many powers of ten.", "structures": "The learned potential OrbMol-v2, with a cheap continuum and corrections from DFT, searched the number of bound waters, the donors, the protons' places, the shape and the conformation. The lowest forms were then relaxed in B3LYP-D4 by PySCF, in C-PCM water with SMD's radii, with def2-SVP on H to F, def2-TZVP on heavier atoms (less the main groups' f functions), and diffuse functions on N, chalcogens and halogens. They were ranked by their free energy in ωB97M-V, the main method, less 8 kJ/mol for each bound water, which is our estimate of its gain from outer waters. The lowest was given outer waters, as were any close second and any likely form with one or two more bound waters, which may last only among outer ones. The lowest of those was then taken, by that method and the potential's vibrations, or by DFT's own where those were in doubt. It's used in every method. The model with no outer waters uses the form from which that cluster was begun, which needn't be its own lowest. Except under its clusters, a species is described below as it is with no outer waters.", "outer_waters": "The learned potential searched about 250 arrangements of the outer waters on that form, and B3LYP-D4 relaxed the whole of the likeliest cluster in which the solute keeps its protons and ligands. Its vibrations are from one-sided differences of DFT's forces, less the potential's estimate of their anharmonic error. A solute X has the chemical potential of X(H₂O)₁₂, less that of (H₂O)₁₂ at a twelfth of the liquid's concentration. One minimum so stands for the liquid's many arrangements. Bound waters may come off as it relaxes, which leaves more than 12 outer ones, and those further ones are subtracted at water's own chemical potential. The solute's conformation isn't searched again among the waters, so it may keep an inner hydrogen bond that they would really open. A free ligand, or an ion with only water's ligands, usually has the mean of two or three independent searches. Any CCSD(T) value with outer waters is ωB97M-V's, plus what CCSD(T) changes in the reaction without them, in which each proton is for this counted as H₃O⁺ less H₂O. There is none if a species has another form among the waters.", "free_energies": "All methods share the terms for nuclear motion: a rigid rotor with B3LYP-D4's unscaled harmonic vibrations, from differences of its forces, with Grimme's free-rotor entropy for modes under about 100 cm⁻¹. Small imaginary wavenumbers, which waters' nearly free turns often give, count as real. The terms include the spin's multiplicity and the symmetry number, which for a complex and its clusters is that of its donors on the nearest ideal polyhedron, halved if it's chiral and its ligand isn't. A linear complex has the whole molecule's, if that is larger. Other forms, conformers and orbital degeneracy aren't counted. Solutes are at 1 mol/L, and water is the pure liquid.", "energies": "Final energies are single points by PySCF, in the def2-TZVPD basis with density fitting, in SMD's continuum of water at 25 °C, with SMD18's radii for Br and I and at least 2 Å for each metal. Elements past Kr have def2's scalar-relativistic core potentials, and there is no other relativity, no spin–orbit coupling and no counterpoise correction. The second continuum is C-PCM, with 1.2 times the van der Waals radii (1.32 Å for H, and at least 2.4 Å for metals) and no surface tensions. The values in a vacuum are on the same structures. There most ions with two or more negative charges don't bind their last electrons, which only the basis holds in. CCSD(T) is a composite estimate of its basis limit in a vacuum, with ωB97M-V's solvation energy added: Hartree–Fock in quadruple zeta, MP2's correlation extrapolated from triple and quadruple zeta (both by PySCF), and Psi4's DLPNO-CCSD(T) less its local MP2 in triple zeta, with its normal cut-offs, but for a tight one on pairs and looser ones on triples. The bases are jun-cc-pV(n+d)Z for H, B to F and Al to Cl, cc-pwCVnZ for the d block, and aug-cc-pwCVnZ less its highest diffuse shell for the heavier p block, with core potentials from Cu on. The d block's outer cores and the heavier p block's d shells are correlated, and other cores are frozen. On 14 small reactions of ours, the local approximation was 0.014 eV (0.6% of their mean size) from canonical CCSD(T) on average, and at most 0.04 eV (3%), and bound every complex a little too weakly.", "water": "With outer waters, a water molecule's chemical potential is the step from (H₂O)₁₂ to (H₂O)₁₃, by the means of about 16 searches of each. Without them, it's that of one molecule in the continuum, at 55.34 mol/L.", "properties": "Charges, spins and Wiberg's bond orders are of ωB97M-V's orbitals in SMD, in intrinsic atomic orbitals that are built on the free atoms' Hartree–Fock orbitals. The frontier levels are that calculation's too, where the lowest empty one is often a diffuse state, and the dipole is about the centre of mass.", "tests": "Of 464 species that were searched again with twice the starts, 13 came out over 14 kJ/mol lower with outer waters, which is 2.5 powers of ten in a constant, and 13 as much higher. The largest fall was 25 kJ/mol. Of 925 searches of outer waters on ions that had several, 1 ended over 25 kJ/mol above their middle one, or the lower of two. Such a stray is left out, but wouldn't be noticed in a complex with a ligand, which nearly always has only one. In 189 reactions with no outer waters, ωB97M-V/def2-QZVPPD was 2.9 kJ/mol from the main method on average (4.2% of their free energies' mean size). In 189 reactions with no outer waters, ωB97M-V by Psi4 was 0.9 kJ/mol from the main method on average (1.3% of their free energies' mean size).", "runs": "The runs below include those on rival forms, whose warnings needn't apply to the forms that are used."}, "results": [{"model": "with 12 outer waters", "equation": "[Ge(OH)₅]⁻ + C₂H₆O₂ ⇌ [Ge(C₂H₄O₂)(OH)₃]⁻ + 2 H₂O", "known_error": "We found too few measured constants of this sort to check it. As a rough guide, this is the check of our binding constants. Against 553 binding constants that were measured, or follow from measured constants, ωB97M-V's values with 12 outer waters were 2.5 powers of ten off on average (50% of their mean size), with a mean error of +1.8.", "scatter": "Independent searches of one solute's outer waters scatter by about 6 kJ/mol, which here is a standard deviation of about 1.3 in the value.", "log₁₀ K of exchange": {"ωB97M-V": 3.6, "PBE0-D3(BJ)": 4.0, "r²SCAN-D4": 3.4, "CCSD(T)": 4.3}, "agreement": "The 4 methods agree in sign, and span 0.9, or 25% of ωB97M-V's value. They share the structures and the model of the water, whose errors aren't in that spread."}, {"model": "with no outer waters", "equation": "[Ge(OH)₅]⁻ + C₂H₆O₂ ⇌ [Ge(C₂H₄O₂)(OH)₃]⁻ + 2 H₂O", "known_error": "We found too few measured constants of this sort to check it. As a rough guide, this is the check of our binding constants. Against 553 binding constants that were measured, or follow from measured constants, ωB97M-V's values with no outer waters were 9.3 powers of ten off on average (185% of their mean size), with a mean error of +9.3.", "log₁₀ K of exchange": {"ωB97M-V": 3.1, "PBE0-D3(BJ)": 3.2, "r²SCAN-D4": 3.0, "LC-ωPBE-D3(BJ)": 3.6, "CCSD(T)": 3.7}, "agreement": "The 5 methods agree in sign, and span 0.7, or 23% of ωB97M-V's value. They share the structures and the model of the water, whose errors aren't in that spread.", "in_another_continuum": {"ωB97M-V in C-PCM": 3.6}}], "free_energy's_parts_kJ_per_mol": {"ωB97M-V energy in a vacuum": -3.9, "ωB97M-V SMD solvation": 3.1, "B3LYP-D4 nuclear motion, with spin and symmetry": -16.7, "total with no outer waters": -17.5, "ωB97M-V change to the model with outer waters": -3.1, "total with 12 outer waters": -20.6}, "species": [{"species": "[Ge(OH)₅]⁻", "spin": "singlet", "coordination_number": 5, "shape": "trigonal bipyramidal", "bonds_to_the_centre": [{"donor": "OH", "B3LYP-D4_lengths_Å": [1.829, 1.829, 1.833, 1.875, 1.911], "ωB97M-V_bond_orders": [0.68, 0.67, 0.67, 0.6, 0.57]}], "ωB97M-V_charges_e": {"Ge": 1.7, "OH, on average": -0.54}, "most_positive_proton": {"on": "O", "ωB97M-V_charge_e": 0.395, "B3LYP-D4_bond_length_Å": 0.97}, "ωB97M-V_levels_eV": {"highest filled": -10.426, "lowest empty": 0.683}, "ωB97M-V_dipole_D": 5.75, "ωB97M-V_SMD_solvation_energy_kJ_per_mol": -310.9, "CCSD_T1_diagnostic": 0.0137, "B3LYP-D4_zero_point_energy_kJ_per_mol": 178.2, "B3LYP-D4_symmetric_stretch_of_the_bonds_to_the_centre_cm⁻¹": 607, "symmetry_number": 6, "searched": {"relaxations by the learned potential": 264, "constitutions ranked by DFT": 7, "forms that DFT began to relax": 7}, "other_forms": [{"form": "[GeO(OH)₃]⁻", "spin": "singlet", "shape": "tetrahedral", "donors": {"OH": 3, "O": 1}, "free_energy_above_it_with_no_outer_waters_kJ_per_mol": {"ωB97M-V": 12.7, "PBE0-D3(BJ)": 8.2, "r²SCAN-D4": 15.8, "LC-ωPBE-D3(BJ)": 8.3}}], "its_clusters_with_outer_waters": [{"hydrogen_bonds_given_to_the_outer_waters": 5, "hydrogen_bonds_taken_from_them": 7, "ωB97M-V_charge_on_them_e": -0.33, "B3LYP-D4_bonds_to_the_centre_Å": {"OH": [1.814, 1.826, 1.83, 1.887, 1.918]}, "ωB97M-V_chemical_potential_less_that_with_no_outer_waters_kJ_per_mol": -2.9}, {"hydrogen_bonds_given_to_the_outer_waters": 3, "hydrogen_bonds_taken_from_them": 6, "ωB97M-V_charge_on_them_e": -0.33, "B3LYP-D4_bonds_to_the_centre_Å": {"OH": [1.812, 1.829, 1.837, 1.879, 1.902]}, "ωB97M-V_chemical_potential_less_that_with_no_outer_waters_kJ_per_mol": -7.5}, {"hydrogen_bonds_given_to_the_outer_waters": 5, "hydrogen_bonds_taken_from_them": 6, "ωB97M-V_charge_on_them_e": -0.28, "B3LYP-D4_bonds_to_the_centre_Å": {"OH": [1.824, 1.827, 1.827, 1.871, 1.932]}, "ωB97M-V_chemical_potential_less_that_with_no_outer_waters_kJ_per_mol": 8.0}]}, {"species": "C₂H₆O₂", "spin": "singlet", "the_ligands'_movable_protons_are_on": {"alcohol O": 2}, "most_positive_proton": {"on": "O", "ωB97M-V_charge_e": 0.4, "B3LYP-D4_bond_length_Å": 0.97}, "ωB97M-V_most_negative_donor's_charge_e": -0.66, "ωB97M-V_levels_eV": {"highest filled": -10.149, "lowest empty": 1.141}, "ωB97M-V_dipole_D": 3.26, "ωB97M-V_SMD_solvation_energy_kJ_per_mol": -40.4, "CCSD_T1_diagnostic": 0.0103, "B3LYP-D4_zero_point_energy_kJ_per_mol": 222.2, "symmetry_number": 1, "searched": {"relaxations by the learned potential": 132, "constitutions ranked by DFT": 1, "forms that DFT began to relax": 4}, "its_clusters_with_outer_waters": [{"hydrogen_bonds_given_to_the_outer_waters": 2, "hydrogen_bonds_taken_from_them": 3, "ωB97M-V_charge_on_them_e": -0.06, "ωB97M-V_chemical_potential_less_that_with_no_outer_waters_kJ_per_mol": 10.6}, {"hydrogen_bonds_given_to_the_outer_waters": 2, "hydrogen_bonds_taken_from_them": 3, "ωB97M-V_charge_on_them_e": -0.03, "ωB97M-V_chemical_potential_less_that_with_no_outer_waters_kJ_per_mol": 19.2}, {"hydrogen_bonds_given_to_the_outer_waters": 2, "hydrogen_bonds_taken_from_them": 3, "ωB97M-V_charge_on_them_e": -0.04, "ωB97M-V_chemical_potential_less_that_with_no_outer_waters_kJ_per_mol": 11.1}]}, {"species": "[Ge(C₂H₄O₂)(OH)₃]⁻", "spin": "singlet", "coordination_number": 5, "shape": "trigonal bipyramidal", "opposite_each_other": ["OH and alcohol O of C₂H₄O₂"], "bonds_to_the_centre": [{"donor": "alcohol O of C₂H₄O₂", "B3LYP-D4_lengths_Å": [1.85, 1.909], "ωB97M-V_bond_orders": [0.65, 0.55]}, {"donor": "OH", "B3LYP-D4_lengths_Å": [1.826, 1.827, 1.873], "ωB97M-V_bond_orders": [0.68, 0.68, 0.61]}], "ωB97M-V_charges_e": {"Ge": 1.67, "C₂H₄O₂": -1.09, "OH, on average": -0.53}, "most_positive_proton": {"on": "O", "ωB97M-V_charge_e": 0.395, "B3LYP-D4_bond_length_Å": 0.969}, "ωB97M-V_levels_eV": {"highest filled": -9.458, "lowest empty": 0.829}, "ωB97M-V_dipole_D": 4.38, "ωB97M-V_SMD_solvation_energy_kJ_per_mol": -286.6, "CCSD_T1_diagnostic": 0.0135, "B3LYP-D4_zero_point_energy_kJ_per_mol": 275.2, "symmetry_number": 1, "searched": {"relaxations by the learned potential": 176, "constitutions ranked by DFT": 14, "forms that DFT began to relax": 9}, "other_forms": [{"form": "[Ge(C₂H₅O₂)(OH)₄]⁻", "spin": "singlet", "shape": "trigonal bipyramidal", "donors": {"alcohol O of C₂H₅O₂": 1, "OH": 4}, "the_ligands'_movable_protons_are_on": {"alcohol O": 1}, "free_energy_above_it_with_no_outer_waters_kJ_per_mol": {"ωB97M-V": 25.9, "PBE0-D3(BJ)": 26.2, "r²SCAN-D4": 24.3, "LC-ωPBE-D3(BJ)": 29.7}}], "B3LYP-D4_harmonic_wavenumbers_cm⁻¹": "72 125 132 208 246 259 279 291 306 370 379 391 434 549 598 614 621 632 874 900 916 926 935 1071 1088 1134 1246 1252 1357 1383 1466 1470 2962 2998 3056 3076 3793 3797 3808", "B3LYP-D4_atoms_Å": "Ge 0.000 0.000 0.000; O 1.157 -1.511 0.152; C 0.642 -2.601 -0.584; C -0.883 -2.557 -0.464; O -1.290 -1.197 -0.568; H 1.035 -3.553 -0.189; H 0.934 -2.527 -1.652; H -1.364 -3.146 -1.262; H -1.200 -2.967 0.513; O -1.198 1.418 -0.245; O 1.135 0.846 -1.154; O 0.267 0.337 1.775; H 1.930 0.299 -1.248; H -0.181 1.165 2.006; H -2.062 1.190 0.129", "its_clusters_with_outer_waters": [{"hydrogen_bonds_given_to_the_outer_waters": 3, "hydrogen_bonds_taken_from_them": 9, "ωB97M-V_charge_on_them_e": -0.42, "B3LYP-D4_bonds_to_the_centre_Å": {"alcohol O of C₂H₄O₂": [1.843, 1.892], "OH": [1.819, 1.831, 1.887]}, "ωB97M-V_chemical_potential_less_that_with_no_outer_waters_kJ_per_mol": -8.3}], "the_first_cluster's_B3LYP-D4_atoms_Å": "Ge 0.000 0.000 0.000; O 1.017 -1.362 0.830; C 0.964 -2.557 0.071; C -0.456 -2.671 -0.482; O -0.864 -1.365 -0.887; H 1.208 -3.420 0.709; H 1.694 -2.518 -0.760; H -0.496 -3.348 -1.349; H -1.145 -3.044 0.296; O -1.192 1.243 -0.771; O 1.407 0.765 -0.862; O -0.386 0.657 1.665; H 2.281 0.342 -0.653; H -0.873 1.506 1.605; H -0.964 1.407 -1.705; O -1.539 3.212 1.039; H -0.748 3.770 1.096; H -1.412 2.677 0.216; O 1.837 3.388 -0.224; H 1.639 2.466 -0.527; H 1.049 3.902 -0.459; O -3.784 0.724 -0.248; H -4.285 1.551 -0.198; H -2.850 0.987 -0.472; O 0.366 1.581 -3.269; H 0.922 1.306 -2.504; H 0.575 2.517 -3.403; O -2.996 -0.600 2.117; H -3.374 -0.150 1.329; H -2.078 -0.271 2.138; O 1.843 2.339 2.334; H 1.872 2.872 1.505; H 1.127 1.690 2.166; O 2.134 -1.519 3.259; H 1.487 -1.020 3.807; H 1.714 -1.502 2.358; O 3.872 -0.225 -0.239; H 4.567 0.285 -0.682; H 3.942 0.022 0.722; O 1.363 2.494 5.025; H 1.560 2.636 4.069; H 0.740 3.198 5.261; O 0.087 0.055 4.376; H 0.491 0.895 4.689; H -0.148 0.237 3.441; O 3.879 0.448 2.404; H 3.340 -0.290 2.783; H 3.241 1.199 2.384; O -3.280 -1.315 -2.177; H -2.384 -1.351 -1.763; H -3.722 -0.626 -1.645"}], "run_times": ["a search by a learned potential (OrbMol-v2, with a cheap continuum), with single points by B3LYP-D4 in C-PCM water in PySCF, 3 runs (3 to 11 atoms): 18 to 78 s each on 8 vCPUs (AMD EPYC, Intel Xeon).", "relaxation of the likeliest forms by B3LYP-D4 in C-PCM water, in PySCF, 3 runs (3 to 11 atoms): 17 to 216 s each on 4 vCPUs (AMD EPYC).", "a search by a learned potential (OrbMol-v2, with a cheap continuum), with single points and forces by B3LYP-D4 in C-PCM water in PySCF, 2 runs (14 to 21 atoms): 85 to 392 s each on 8 vCPUs (AMD EPYC, Intel Xeon).", "relaxation of the likeliest forms by B3LYP-D4 in C-PCM water, in PySCF, 2 runs (14 to 18 atoms): 85 to 345 s each on 8 vCPUs (AMD EPYC, Intel Xeon).", "vibrations by B3LYP-D4 in C-PCM water, in PySCF, 4 runs (3 to 11 atoms): 5 to 200 s each on 4 vCPUs (AMD EPYC).", "def2-TZVPD single points in PySCF, in four functionals in SMD water, and in ωB97M-V also in C-PCM and a vacuum, 12 runs (3 to 18 atoms): 11 to 354 s each on 4 vCPUs (AMD EPYC, Intel Xeon).", "a search for forms with more bound waters by a learned potential (OrbMol-v2, with a cheap continuum), with single points by B3LYP-D4 in C-PCM water in PySCF, 2 runs (14 to 18 atoms): 29 to 35 s each on 8 vCPUs (AMD EPYC, Intel Xeon).", "a search of outer waters by a learned potential (OrbMol-v2, with a cheap continuum), 7 runs (46 to 51 atoms): 451 to 780 s each on 32 vCPUs (AMD EPYC, Intel Xeon).", "relaxation with outer waters by B3LYP-D4 in C-PCM water, in PySCF, 7 runs (46 to 51 atoms): 384 to 1,244 s each on 16 vCPUs (AMD EPYC, Intel Xeon).", "vibrations with outer waters by B3LYP-D4 in C-PCM water, in PySCF, 11 runs (46 to 51 atoms): 1,013 to 1,649 s each on 32 vCPUs (AMD EPYC, Intel Xeon).", "def2-TZVPD single points in PySCF, in three functionals in SMD water, 7 runs (46 to 51 atoms): 429 to 986 s each on 16 vCPUs (AMD EPYC, Intel Xeon).", "vibrations by B3LYP-D4 in C-PCM water, in PySCF, 2 runs (15 to 18 atoms): 178 to 311 s each on 16 vCPUs (AMD EPYC, Intel Xeon)."]}